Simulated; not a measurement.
{"formula": "Mg2GeO4", "space_group": "Fd-3m", "property": "point defect", "of": {"defect": "Sb on Ge's site"}, "method": {"name": "DD-RSH-CAM supercell at one k-point, with the atoms held where r²SCAN left them after a search in PBEsol, and corrected for its size", "program": "VASP 6.6.1, with our DFT code for the band gap and the permittivities, and pydefect 0.10.1 for the correction", "known_error": "Seventeen donors' levels were 0.19 eV from measured ones on average, but the six deeper than 0.1 eV were 0.4 off and the worst 1.7."}, "notes": ["Charges from +1 to −1 were calculated, in a supercell of 84 atoms whose images lie 10.1 Å apart. There, at one mean-value k-point, away from Γ, VASP relaxed eight defect structures with PBEsol, and then, with r²SCAN, the best at each charge that the defect held. A relaxation stops, often at its first step in the second functional, once it is predicted to gain under 4 meV more in the first or 8 meV in the second, and that gain is counted. One that runs out of steps may have up to 50 meV left. The size correction (after Kumagai and Oba) uses a static permittivity of 8.0.", "Only the nearest neighbours are listed, so longer bonds may be left out.", "In our tests on nine oxides of Zn, Cd or main-group metals, DD-RSH-CAM's gap was always wider than the measured one, by 0.7 eV on average. So this gap may be too wide, and levels may lie nearer one edge or both than is given.", "The remaining notes are on the crystal's structure and ground state.", "The measured crystal that matches it was made under high pressure, and may be only metastable at normal pressure.", "The gap in r²SCAN is typically 20 to 30% too narrow, by our tests."], "caution": "The crystal's structure or ground state is in some doubt; see the notes after the results.", "structure": {"origin_choice": 2, "cell": {"a": 8.248}, "sites": [["Mg", "16c", 0, 0, 0], ["Ge", "8b", 0.375, 0.375, 0.375], ["O", "32e", 0.2502, 0.2502, 0.2502]], "relaxed_in": "r²SCAN", "starting_structure": "a measured one from the Crystallography Open Database"}, "values": {"host_band_gap_eV": 7.21, "stable_charges": [1, 0, -1], "transition_levels": [{"charges": "+1/0", "above_valence_band_eV": 5.48, "below_conduction_band_eV": 1.73}, {"charges": "0/-1", "above_valence_band_eV": 6.18, "below_conduction_band_eV": 1.04}]}, "ground_state": {"method": "r²SCAN", "program": "our DFT code", "energy_above_hull_meV_per_atom": 0, "magnetic_order": "none"}, "notes_on_the_results": {"notes": ["VASP then ran DD-RSH-CAM on three of the defect's structures and on the perfect cell, with the atoms held. Those are the states that were stable in r²SCAN or might become so, and the hybrid hasn't tested any other charge. The valence-band top is the perfect cell's highest level, moved by r²SCAN's step from its k-point to the true top, and the gap of 7.2 eV is DD-RSH-CAM's by our DFT code. DD-RSH-CAM's share of exact exchange falls from 100% at short range to 32% at long range, which is the inverse of the crystal's electronic permittivity, and is half way between at 0.3 Å.", "As the Fermi level rises through the gap, the defect's charge goes from +1 to 0, then −1. (+1/0) lies 5.48 eV above the valence-band top and 1.73 eV below the conduction-band bottom. (0/−1) lies 6.18 eV above the valence-band top and 1.04 eV below the conduction-band bottom.", "Counting from the valence-band top, the study from r²SCAN's energies, in HSE06's gap of 5.2 eV, has (+1/0) at 3.75 eV; (0/−1) at 4.55 eV. That puts (+1/0) 1.47 eV and (0/−1) 0.67 eV below HSE06's conduction-band bottom.", "At a charge of +1, it has 4 O at 1.89 Å, where Ge had 4 O at 1.78 Å. At a charge of 0, with one unpaired electron and 92% of the atoms' spin on four O and one Sb, it has 4 O at 1.98 Å, where Ge had 4 O at 1.78 Å. At a charge of −1, it has 4 O at 2.09 Å, where Ge had 4 O at 1.78 Å.", "The remaining notes are on the crystal's structure and ground state.", "Learned potentials relaxed some other structures of this formula and put them higher, and DFT didn't calculate them, so one may still be lower."]}, "run_times": {"this_property": ["Our DFT code, r²SCAN DFPT permittivity and Born charges with their ground state (14 atoms, 4×4×4 k-mesh, 4×4×4 k-mesh for the field's response in a reduced basis): 2.4 min on 4 vCPUs (Intel Xeon).", "Our DFT code, RPA@r²SCAN dielectric matrix at one q-point with its ground state (14 atoms, 4 k-points, 1,259 empty bands, 150 eV screening cutoff): 11 s on 16 vCPUs (AMD EPYC).", "Our DFT code, DD-RSH-CAM single point (14 atoms, 4×4×4 k-mesh): 13 s on 16 vCPUs (AMD EPYC).", "Our DFT code, r²SCAN single point (14 atoms, 4×4×4 k-mesh): 2 s on 4 vCPUs (AMD EPYC).", "Our DFT code, HSE06 single point (14 atoms, 4×4×4 k-mesh): 8 s on 16 vCPUs (AMD EPYC).", "Our DFT code, r²SCAN single point with band energies (14 atoms, 5×5×5 k-mesh, bands at 4 k-points): 2 s on 4 vCPUs (AMD EPYC).", "Our DFT code, r²SCAN DFPT Γ-point phonons, permittivity and Born charges with their ground state (14 atoms, 4×4×4 k-mesh, 4×4×4 k-mesh for the field's response in a reduced basis): 1.7 min on 16 vCPUs (Intel Xeon).", "pydefect, finite-size charge corrections, 9 runs: 2 s each on 4 vCPUs, summing to 18 s.", "Its runs, timed or not, include those on the perfect crystal, and the semilocal search for the defect's structures."]}}